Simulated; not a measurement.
{"formula": "Pb(HF2)2", "space_group": "Fddd", "property": "electric field gradients and quadrupole couplings", "method": {"name": "r²SCAN", "program": "dft", "known_error": "In our tests on 74 crystals, 83 quadrupole couplings of various elements lay typically 10% from the measured ones, and within 25% four times in five, though small ones can be far off."}, "notes": ["The gradients are for atoms at rest. Vzz is the tensor's principal value of largest size. A coupling is the size of eQVzz/h, for the isotope's tabulated quadrupole moment Q (Stone, IAEA, INDC(NDS)-0833, 2021).", "Spin–orbit coupling is left out, which can move the gradients at and beside Pb. In our tests it moved some heavy elements' by next to nothing, and Bi's in Bi₂Se₃ by over half.", "We haven't compared a gradient at Pb with measurement, so the known error doesn't cover it.", "Our tests had no ²H.", "The remaining notes are on the crystal's structure and ground state.", "Without spin–orbit coupling, the gap in r²SCAN of a halide of Tl or Pb is typically about 10% too narrow.", "With spin–orbit coupling a gap in r²SCAN is usually too narrow, so it needn't be nearer the real one than the gap without."], "caution": "Some of these results are doubtful; see the notes after them.", "values": {"sites": {"Pb": {"Vzz_1e21_V_per_m2": 2.95, "asymmetry": 0.88}, "H": {"Vzz_1e21_V_per_m2": 0.89, "asymmetry": 0.0, "Vzz_axis": "towards a neighbouring F", "isotope": "2H", "quadrupole_coupling_size_MHz": 0.061, "highest_NQR_line_MHz": 0.046}, "F": {"Vzz_1e21_V_per_m2": 10.5, "asymmetry": 0.5}}}, "structure": {"origin_choice": 2, "cell": {"a": 5.745, "b": 10.953, "c": 11.526}, "sites": [["Pb", "8a", 0.125, 0.125, 0.125], ["H", "16g", 0.125, 0.125, 0.5017], ["F", "32h", 0.0269, 0.3084, 0.9965]], "relaxed_in": "r²SCAN", "starting_structure": "a calculated one, made by putting other elements into a structure from the Materials Project or the Crystallography Open Database and relaxing it with the learned potential PET-OMat"}, "ground_state": {"method": "r²SCAN", "program": "dft", "energy_above_hull_meV_per_atom": 0, "magnetic_order": "none"}, "notes_on_the_results": {"notes": ["Among the atoms of H, Vzz lies along 2 different directions.", "Where the asymmetry is near 1, Vzz's sign and axis say little."]}, "run_times": {"this_property": ["r²SCAN single point with electric field gradients (14 atoms, 240 k-points): 20 s on 4 vCPUs (Intel Xeon)."]}}